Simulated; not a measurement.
{"material": "amorphous Ca₀.₇Ti₀.₃O₁.₃ on GaN", "family": "amorphous insulators on GaN and silicon carbide", "design": {"channel": "GaN", "host": "Ca", "guest": "Ti", "share": 0.3, "nitrogen": 0}, "what": "one cell of amorphous Ca₀.₇Ti₀.₃O₁.₃", "formula": "Ca33Ti14O61", "method": "Quenched from the melt with the learned potential PET-MAD, which also gave the vibrations, and relaxed with its cell in r²SCAN (our DFT code). The gap with vibrations is from one snapshot, so its difference from the gap at rest is noisy. A gap is at Γ. It passes over one filled level for every 20 anions, and up to as many empty ones that are spread over fewer than ten atoms. The optical permittivity is from r²SCAN in VASP.", "check_against_measurements": {"summary": "Barriers for holes were compared with 18 photoemission values from three groups, mostly of simple oxides on GaN. A change of insulator within one group's values was 0.63 eV off, against 1.03 eV for predicting no change, but among the metal oxides alone it was hardly better than predicting no change. Barriers for electrons failed the same check (1.6 eV off, no better than no change), and oxynitrides, the interface's own dipole and the other properties are unchecked.", "properties": {"barrier for holes": {"bar": "missed, with an error in a change of 0.63 eV, where 0.5 was allowed and predicting no change gives 1.03", "least_change_taken_as_resolved": "0.65 eV"}}, "failed": {"barrier for electrons": "an error in a change of 1.63 eV, against a bar of 0.50 and 1.60 for predicting no change"}}, "known_limit": "Against 12 measured cases on GaN and SiC, ten of this method's conduction edges were within about 0.8 eV, as often high as low. MgO's was about 3 eV too low, and that of an oxide of Al and Ti 1.5 eV too high. So a change in the barrier for electrons between insulators was no better than predicting none.", "caveats": ["By our own rule, a cell is partly crystallised if its cations' strongest Bragg peak is over half a perfect crystal's. Glassy ones have 0.15 to 0.4 of it, and some lie between.", "The hybrid's gaps of these glasses can miss those of real films by about 2 eV either way. Silica's is 9.9 eV against a measured 8.9 (Afanas'ev and Stesmans, 2000), and MgO's barriers on GaN are 2.3 eV for holes and 0.1 for electrons, against a measured 1.2 and 2.8 (Supardan and colleagues, 2019)."], "quench_ps": 13.8, "partly_crystallised": false, "density_g_cm3": 2.959, "optical_permittivity_zz": 3.309, "gap_ev": {"r2scan": 3.688, "hse06": 4.67, "dielectric_dependent_pbe0": 5.85, "dielectric_dependent_pbe0_with_vibrations": 5.414}, "cations": {"Ca": {"anions_around": 5.515, "median_bond_angstrom": 2.349}, "Ti": {"anions_around": 4.571, "median_bond_angstrom": 1.837}}, "largest_force_left_ev_angstrom": 0.04, "structure_from_learned_potential": {"lattice_angstrom": [[11.88, 0.0, 0.0], [0.0, 11.88, 0.0], [0.0, 0.0, 11.88]], "sites_fractional": [["O", 0.1781, 0.9003, 0.2217], ["Ca", 0.7196, 0.3506, 0.1946], ["O", 0.0715, 0.3631, 0.9527], ["O", 0.0363, 0.8371, 0.0488], ["Ca", 0.3794, 0.3803, 0.8968], ["Ca", 0.7566, 0.716, 0.579], ["O", 0.8502, 0.6999, 0.9302], ["Ti", 0.2241, 0.8983, 0.701], ["Ca", 0.2074, 0.8695, 0.4128], ["O", 0.5251, 0.7423, 0.8434], ["O", 0.4106, 0.2615, 0.2697], ["Ti", 0.8175, 0.5941, 0.0374], ["Ca", 0.2967, 0.1142, 0.8623], ["Ti", 0.9245, 0.3519, 0.9748], ["O", 0.0455, 0.6129, 0.8529], ["O", 0.8361, 0.1021, 0.6124], ["Ca", 0.4232, 0.0852, 0.5331], ["Ca", 0.7486, 0.4944, 0.4123], ["O", 0.9648, 0.5364, 0.6459], ["O", 0.5188, 0.796, 0.1451], ["O", 0.3631, 0.9491, 0.662], ["O", 0.078, 0.9894, 0.472], ["O", 0.3933, 0.6366, 0.6748], ["O", 0.9471, 0.2572, 0.1189], ["O", 0.5529, 0.477, 0.7997], ["Ca", 0.594, 0.6298, 0.1591], ["Ti", 0.6562, 0.4813, 0.6521], ["O", 0.175, 0.7765, 0.6114], ["O", 0.2907, 0.2151, 0.5138], ["O", 0.1389, 0.023, 0.7036], ["O", 0.882, 0.3935, 0.3198], ["O", 0.6246, 0.4877, 0.2737], ["O", 0.3529, 0.4566, 0.4431], ["Ca", 0.212, 0.636, 0.7612], ["Ca", 0.2178, 0.9223, 0.0319], ["Ca", 0.9751, 0.0198, 0.321], ["Ti", 0.8319, 0.7793, 0.3526], ["O", 0.7426, 0.5942, 0.7321], ["O", 0.381, 0.0181, 0.9992], ["O", 0.7857, 0.681, 0.1548], ["Ca", 0.8471, 0.2368, 0.4694], ["O", 0.7658, 0.3956, 0.5901], ["Ca", 0.0298, 0.5579, 0.3008], ["Ti", 0.9732, 0.0681, 0.9302], ["O", 0.9101, 0.7413, 0.708], ["O", 0.789, 0.0776, 0.3532], ["O", 0.0827, 0.739, 0.3586], ["O", 0.8739, 0.8532, 0.4819], ["Ca", 0.5112, 0.8863, 0.9854], ["Ca", 0.4442, 0.1885, 0.104], ["O", 0.3407, 0.5698, 0.8935], ["Ti", 0.072, 0.7922, 0.2], ["Ca", 0.7368, 0.1294, 0.0093], ["Ca", 0.7238, 0.0298, 0.7545], ["O", 0.5551, 0.0346, 0.3932], ["O", 0.8665, 0.6399, 0.4091], ["Ca", 0.0176, 0.8028, 0.867], ["Ca", 0.1467, 0.238, 0.0689], ["O", 0.6764, 0.5371, 0.0049], ["Ca", 0.51, 0.3808, 0.3792], ["O", 0.8675, 0.446, 0.8557], ["O", 0.0271, 0.2024, 0.3565], ["Ca", 0.711, 0.7772, 0.8231], ["Ti", 0.4613, 0.6101, 0.8092], ["O", 0.1239, 0.0773, 0.9625], ["O", 0.9059, 0.2042, 0.889], ["O", 0.9176, 0.8516, 0.2422], ["Ca", 0.3482, 0.3692, 0.6081], ["Ca", 0.863, 0.2897, 0.7221], ["O", 0.635, 0.1537, 0.1649], ["O", 0.12, 0.385, 0.2234], ["Ca", 0.5096, 0.8572, 0.3165], ["O", 0.8942, 0.0387, 0.0544], ["O", 0.3054, 0.2514, 0.9915], ["O", 0.4106, 0.246, 0.7597], ["Ca", 0.8391, 0.8608, 0.0654], ["Ca", 0.4801, 0.8044, 0.62], ["Ti", 0.6512, 0.3944, 0.9276], ["Ca", 0.3003, 0.6238, 0.4864], ["Ca", 0.0145, 0.6995, 0.5324], ["Ca", 0.1218, 0.1513, 0.5461], ["O", 0.6731, 0.27, 0.3735], ["O", 0.6723, 0.272, 0.8078], ["O", 0.2125, 0.8331, 0.8402], ["Ti", 0.6503, 0.1315, 0.3153], ["Ca", 0.1104, 0.5364, 0.017], ["O", 0.5354, 0.3437, 0.0003], ["O", 0.1974, 0.4572, 0.6831], ["Ca", 0.2586, 0.3218, 0.3523], ["O", 0.6261, 0.5753, 0.5419], ["O", 0.5428, 0.357, 0.6011], ["O", 0.9243, 0.4892, 0.0768], ["O", 0.7574, 0.3228, 0.0132], ["Ca", 0.964, 0.9582, 0.6268], ["Ti", 0.9078, 0.5939, 0.7779], ["O", 0.0096, 0.3037, 0.5887], ["O", 0.6686, 0.8647, 0.6551], ["O", 0.388, 0.7948, 0.4475], ["Ti", 0.0754, 0.4426, 0.5943], ["O", 0.5797, 0.1126, 0.6441], ["O", 0.6848, 0.8035, 0.3777], ["Ca", 0.714, 0.9759, 0.5022], ["Ti", 0.9913, 0.3095, 0.2546], ["Ti", 0.5548, 0.2466, 0.707], ["O", 0.9217, 0.9666, 0.8266], ["O", 0.6867, 0.9494, 0.9295], ["O", 0.1119, 0.5221, 0.4699], ["O", 0.1146, 0.6511, 0.1586]]}, "structure_after_r2scan": {"lattice_angstrom": [[12.051, -0.108, -0.389], [-0.108, 11.94, 0.277], [-0.389, 0.277, 11.596]], "sites_fractional": [["O", 0.1802, 0.872, 0.2319], ["Ca", 0.7437, 0.3587, 0.1891], ["O", 0.0716, 0.3901, 0.9767], ["O", 0.087, 0.7793, 0.0286], ["Ca", 0.3339, 0.3917, 0.8867], ["Ca", 0.7399, 0.7037, 0.5537], ["O", 0.8222, 0.7439, 0.9385], ["Ti", 0.2334, 0.935, 0.7115], ["Ca", 0.2288, 0.869, 0.4277], ["O", 0.5001, 0.7575, 0.8182], ["O", 0.4768, 0.2278, 0.303], ["Ti", 0.8083, 0.6223, 0.0358], ["Ca", 0.286, 0.1221, 0.8806], ["Ti", 0.9254, 0.3703, 0.969], ["O", 0.0341, 0.6084, 0.837], ["O", 0.8105, 0.092, 0.6211], ["Ca", 0.4382, 0.0938, 0.503], ["Ca", 0.7722, 0.4838, 0.414], ["O", 0.0041, 0.5213, 0.617], ["O", 0.5737, 0.8249, 0.1115], ["O", 0.329, 0.9424, 0.5914], ["O", 0.0718, 0.9685, 0.4905], ["O", 0.3687, 0.6467, 0.6463], ["O", 0.9255, 0.2795, 0.1306], ["O", 0.5409, 0.5151, 0.7881], ["Ca", 0.6038, 0.647, 0.1781], ["Ti", 0.6579, 0.4527, 0.6466], ["O", 0.1243, 0.8233, 0.7107], ["O", 0.3029, 0.2094, 0.4835], ["O", 0.1711, 0.0712, 0.7124], ["O", 0.9138, 0.4024, 0.338], ["O", 0.647, 0.4884, 0.2638], ["O", 0.367, 0.4564, 0.41], ["Ca", 0.181, 0.6254, 0.7061], ["Ca", 0.2348, 0.9244, 0.047], ["Ca", 0.9439, 0.0029, 0.3254], ["Ti", 0.8264, 0.7557, 0.3262], ["O", 0.751, 0.5593, 0.7244], ["O", 0.3885, 0.0324, 0.0475], ["O", 0.7872, 0.6874, 0.1681], ["Ca", 0.8481, 0.2235, 0.471], ["O", 0.7672, 0.3767, 0.5879], ["Ca", 0.0533, 0.5485, 0.3975], ["Ti", 0.9664, 0.0598, 0.9556], ["O", 0.8951, 0.7148, 0.6832], ["O", 0.7747, 0.0869, 0.3513], ["O", 0.1591, 0.6887, 0.4874], ["O", 0.8549, 0.8589, 0.4411], ["Ca", 0.4947, 0.9164, 0.9551], ["Ca", 0.4562, 0.2, 0.1029], ["O", 0.3143, 0.5853, 0.8738], ["Ti", 0.0701, 0.7774, 0.1836], ["Ca", 0.7498, 0.1541, 0.0185], ["Ca", 0.7074, 0.9947, 0.752], ["O", 0.5643, 0.026, 0.39], ["O", 0.8823, 0.6414, 0.4181], ["Ca", 0.99, 0.7926, 0.8488], ["Ca", 0.1346, 0.2405, 0.0705], ["O", 0.6693, 0.5715, 0.9875], ["Ca", 0.5395, 0.3972, 0.393], ["O", 0.9022, 0.4174, 0.815], ["O", 0.0043, 0.1805, 0.3637], ["Ca", 0.678, 0.7045, 0.8096], ["Ti", 0.4309, 0.6249, 0.7918], ["O", 0.1167, 0.0674, 0.9894], ["O", 0.9124, 0.2028, 0.9141], ["O", 0.9365, 0.8325, 0.2343], ["Ca", 0.3283, 0.3655, 0.5827], ["Ca", 0.8375, 0.2585, 0.7324], ["O", 0.6438, 0.1829, 0.1601], ["O", 0.1383, 0.3427, 0.2316], ["Ca", 0.5219, 0.8736, 0.2876], ["O", 0.8875, 0.0233, 0.0773], ["O", 0.2968, 0.2615, 0.0134], ["O", 0.3961, 0.252, 0.7728], ["Ca", 0.756, 0.879, 0.0643], ["Ca", 0.4688, 0.8186, 0.6067], ["Ti", 0.628, 0.4238, 0.9184], ["Ca", 0.3331, 0.6293, 0.4487], ["Ca", 0.0099, 0.7855, 0.5422], ["Ca", 0.1377, 0.1524, 0.5148], ["O", 0.6917, 0.2854, 0.3756], ["O", 0.6529, 0.3173, 0.7914], ["O", 0.3068, 0.9285, 0.8516], ["Ti", 0.632, 0.1573, 0.3146], ["Ca", 0.0984, 0.5698, 0.0287], ["O", 0.5181, 0.3681, 0.9901], ["O", 0.2025, 0.4106, 0.7207], ["Ca", 0.3038, 0.3101, 0.3205], ["O", 0.627, 0.5431, 0.5218], ["O", 0.525, 0.3425, 0.5952], ["O", 0.9136, 0.5158, 0.0428], ["O", 0.7512, 0.3556, 0.993], ["Ca", 0.986, 0.0358, 0.6641], ["Ti", 0.9212, 0.5654, 0.7368], ["O", 0.0012, 0.2438, 0.6319], ["O", 0.6591, 0.8388, 0.6443], ["O", 0.4074, 0.7978, 0.4153], ["Ti", 0.0771, 0.3815, 0.6319], ["O", 0.5561, 0.104, 0.6719], ["O", 0.6763, 0.7578, 0.3462], ["Ca", 0.721, 0.97, 0.4924], ["Ti", 0.0002, 0.3053, 0.2693], ["Ti", 0.5315, 0.2418, 0.7183], ["O", 0.9238, 0.9731, 0.8354], ["O", 0.6675, 0.0009, 0.9336], ["O", 0.1353, 0.3831, 0.4968], ["O", 0.0938, 0.6323, 0.2211]]}, "run_times": ["r²SCAN and HSE06 on the channel's crystal in our DFT code (4 atoms): 11 s on 16 vCPUs (Intel Xeon).", "melt, quench and vibrations of the glass with PET-MAD, 6 runs (108 atoms): 2,183 to 3,921 s each on 4 vCPUs (AMD EPYC).", "r²SCAN relaxation of the glass in our DFT code, 6 runs (108 atoms): 169 to 1,045 s each on 16 vCPUs (Intel Xeon).", "levels of the glass in our DFT code, once with HSE06 and twice with dielectric-dependent PBE0, 6 runs (108 atoms): 362 to 1,057 s each on 16 vCPUs (AMD EPYC, Intel Xeon).", "melt and quench of the insulator on the channel with PET-MAD, 10 runs (292 atoms): 679 to 2,057 s each on 16 vCPUs (AMD EPYC, Intel Xeon).", "r²SCAN relaxation of the stack in our DFT code, 10 runs (382 atoms): 493 to 1,158 s each on 16 vCPUs (AMD EPYC, Intel Xeon)."]}